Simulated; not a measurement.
{"formula": "LuIr2", "space_group": "Fd-3m", "property": "formation and cohesive energy", "units": {"formation energy": "eV per atom", "cohesive energy": "eV per atom"}, "notes": ["The measured volume is a single paper's, mostly at room temperature, and other papers' can differ from it by 1 or 2%.", "These energies are for 0 K, without zero-point motion, and without spin–orbit coupling unless their method names it.", "The starting structure is a measured one from the Crystallography Open Database, with 6 atoms in the primitive cell.", "A method without structure_from relaxed the crystal itself. Its time sums all of its runs on this crystal, with any search of magnetic orders. A method with structure_from starts from that ground state, whose runs its time leaves out, and so does one with relaxed_again_from, which then relaxes the crystal by its own method. Runs on elements and free atoms, which many crystals share, are mostly left out too. Machines differ, so like runs' times can differ severalfold. K-points are counted before symmetry."], "calculated": {"learned potentials": [{"method": "MACE-MPA-0 (a learned potential that was trained on PBE), at its own relaxed structure and not DFT's", "program": "UPET 0.3.1; MACE 0.3.16; ASE 3.30", "values": {"formation energy": -0.838}, "vCPU_hours": 0.24, "longest_run": "The learned potentials MACE-MPA-0, PET-MAD, PET-OMat and PET-OMATPES, relaxation in each (2 atoms): 32 s on 4 vCPUs (AMD EPYC)", "time_is_shared_with": ["PET-MAD", "PET-OMATPES", "PET-OMat"]}, {"method": "PET-MAD (a learned potential that was trained on r²SCAN), at its own relaxed structure and not DFT's", "program": "UPET 0.3.1; MACE 0.3.16; ASE 3.30", "values": {"formation energy": -0.85}, "vCPU_hours": 0.24, "longest_run": "The learned potentials MACE-MPA-0, PET-MAD, PET-OMat and PET-OMATPES, relaxation in each (2 atoms): 32 s on 4 vCPUs (AMD EPYC)", "time_is_shared_with": ["PET-OMATPES", "PET-OMat", "MACE-MPA-0"]}, {"method": "PET-OMat (a learned potential that was trained on PBE), at its own relaxed structure and not DFT's", "program": "UPET 0.3.1; MACE 0.3.16; ASE 3.30", "values": {"formation energy": -0.835}, "vCPU_hours": 0.24, "longest_run": "The learned potentials MACE-MPA-0, PET-MAD, PET-OMat and PET-OMATPES, relaxation in each (2 atoms): 32 s on 4 vCPUs (AMD EPYC)", "time_is_shared_with": ["PET-MAD", "PET-OMATPES", "MACE-MPA-0"]}, {"method": "PET-OMATPES (a learned potential that was trained on r²SCAN), at its own relaxed structure and not DFT's", "program": "UPET 0.3.1; MACE 0.3.16; ASE 3.30", "values": {"formation energy": -0.908}, "vCPU_hours": 0.24, "longest_run": "The learned potentials MACE-MPA-0, PET-MAD, PET-OMat and PET-OMATPES, relaxation in each (2 atoms): 32 s on 4 vCPUs (AMD EPYC)", "time_is_shared_with": ["PET-MAD", "PET-OMat", "MACE-MPA-0"]}], "the local density approximation": [{"method": "LDA", "program": "our DFT code", "notes": ["Its PAW files were made for PBE, and in tests two programs' LDA formation energies typically differed by 0.01 eV per atom, and by 0.02 in oxides."], "values": {"formation energy": -0.797}, "volume_above_measured_percent": -3.2, "vCPU_hours": 0.028, "longest_run": "Our DFT code, LDA single point with band energies (6 atoms, 432 k-points, bands at 96 k-points): 5 s on 4 vCPUs (AMD EPYC)"}], "GGAs": [{"method": "AM05", "program": "VASP 6.6.1", "values": {"formation energy": -0.744}, "volume_above_measured_percent": -1.4}, {"method": "BLYP", "program": "our DFT code", "values": {"formation energy": -0.878}, "volume_above_measured_percent": 7.0, "vCPU_hours": 0.028, "longest_run": "Our DFT code, BLYP single point with band energies (6 atoms, 432 k-points, bands at 72 k-points): 5 s on 4 vCPUs (AMD EPYC)"}, {"method": "PBE", "program": "VASP 6.6.1", "values": {"formation energy": -0.788}, "volume_above_measured_percent": 2.7}, {"method": "PBE", "program": "our DFT code", "values": {"formation energy": -0.787}, "volume_above_measured_percent": 2.5, "vCPU_hours": 0.037, "longest_run": "Our DFT code, PBE relaxation (6 atoms, 7×7×7 k-mesh, 5 steps): 11 s on 4 vCPUs (AMD EPYC)"}, {"method": "PBEsol", "program": "our DFT code", "values": {"formation energy": -0.777}, "volume_above_measured_percent": -1.1, "vCPU_hours": 0.028, "longest_run": "Our DFT code, PBEsol single point with band energies (6 atoms, 432 k-points, bands at 83 k-points): 5 s on 4 vCPUs (AMD EPYC)"}, {"method": "PBEsol", "program": "VASP 6.6.1", "values": {"formation energy": -0.77}, "volume_above_measured_percent": -0.9}, {"method": "revPBE", "program": "our DFT code", "values": {"formation energy": -0.782}, "volume_above_measured_percent": 3.8, "vCPU_hours": 0.028, "longest_run": "Our DFT code, revPBE single point with band energies (6 atoms, 432 k-points, bands at 72 k-points): 5 s on 4 vCPUs (AMD EPYC)"}, {"method": "RPBE", "program": "our DFT code", "values": {"formation energy": -0.78}, "volume_above_measured_percent": 4.3, "vCPU_hours": 0.032, "longest_run": "Our DFT code, RPBE relaxation (6 atoms, 7×7×7 k-mesh, 5 steps): 7 s on 4 vCPUs (AMD EPYC)"}], "GGAs with dispersion forces": [{"method": "BEEF-vdW", "program": "VASP 6.6.1", "values": {"formation energy": -0.777}, "volume_above_measured_percent": 3.5}, {"method": "optB86b-vdW", "program": "VASP 6.6.1", "values": {"formation energy": -0.795}, "volume_above_measured_percent": 0.6}, {"method": "optB88-vdW", "program": "VASP 6.6.1", "values": {"formation energy": -0.841}, "volume_above_measured_percent": 2.4}, {"method": "PBE+D3", "program": "our DFT code", "values": {"formation energy": -0.774}, "volume_above_measured_percent": -0.2, "vCPU_hours": 0.038, "longest_run": "Our DFT code, PBE+D3 relaxation (6 atoms, 7×7×7 k-mesh, 4 steps): 11 s on 4 vCPUs (AMD EPYC)"}, {"method": "rev-vdW-DF2", "program": "VASP 6.6.1", "values": {"formation energy": -0.788}, "volume_above_measured_percent": 0.9}, {"method": "revPBE+D3", "program": "our DFT code", "values": {"formation energy": -0.75}, "volume_above_measured_percent": -1.2, "vCPU_hours": 0.03, "longest_run": "Our DFT code, revPBE+D3 single point with band energies (6 atoms, 432 k-points, bands at 83 k-points): 5 s on 4 vCPUs (AMD EPYC)"}, {"method": "rVV10", "program": "VASP 6.6.1", "values": {"formation energy": -0.785}, "volume_above_measured_percent": 5.3}, {"method": "vdW-DF-cx", "program": "VASP 6.6.1", "values": {"formation energy": -0.781}, "volume_above_measured_percent": -0.6}, {"method": "vdW-DF2", "program": "VASP 6.6.1", "values": {"formation energy": -0.845}, "volume_above_measured_percent": 10.5}, {"method": "vdW-DF3-opt2", "program": "VASP 6.6.1", "values": {"formation energy": -0.786}, "volume_above_measured_percent": 0.6}, {"method": "BEEF-vdW, with its ensemble's spread", "program": "VASP 6.6.1", "relaxed_again_from": "r²SCAN", "uncertainty_of_the_calculation": {"formation energy": 0.09}, "values": {"formation energy": -0.777}}], "meta-GGAs": [{"method": "LAK", "program": "VASP 6.6.1", "notes": ["Its formation energy is from hcp Lu (space group P6_3/mmc, ferromagnetic in LAK, unlike the real metal) and fcc Ir (space group Fm-3m)."], "values": {"formation energy": -0.882}, "volume_above_measured_percent": 2.9}, {"method": "MS2", "program": "VASP 6.6.1", "values": {"formation energy": -0.756}, "volume_above_measured_percent": -1.2}, {"method": "OFR2", "program": "VASP 6.6.1", "notes": ["In our tests this functional took one or more elements, which it isn't run on, to energies that seem too low by over 0.1 eV per atom. A compound could do the same."], "values": {"formation energy": -0.825}, "volume_above_measured_percent": -0.7}, {"method": "r²SCAN", "program": "our DFT code", "notes": ["Its formation energy is from hcp Lu (space group P6_3/mmc, ferromagnetic in r²SCAN, unlike the real metal; the moments lower it by about 25 meV per atom) and fcc Ir (space group Fm-3m)."], "values": {"formation energy": -0.875, "cohesive energy": 7.07}, "volume_above_measured_percent": 0.4, "vCPU_hours": 0.038, "longest_run": "Our DFT code, r²SCAN single point with band energies (6 atoms, 432 k-points, bands at 83 k-points): 6 s on 4 vCPUs (AMD EPYC)"}, {"method": "r²SCAN", "program": "VASP 6.6.1", "notes": ["Its formation energy is from hcp Lu (space group P6_3/mmc, ferromagnetic in r²SCAN, unlike the real metal; the moments lower it by about 25 meV per atom) and fcc Ir (space group Fm-3m)."], "values": {"formation energy": -0.869, "cohesive energy": 7.03}, "volume_above_measured_percent": 0.7}, {"method": "r²SCAN", "program": "ABINIT 10.8.3", "values": {"formation energy": -0.858}, "volume_above_measured_percent": 1.0}, {"method": "r²SCAN+D3", "program": "our DFT code", "notes": ["Its formation energy is from hcp Lu (space group P6_3/mmc, ferromagnetic in r²SCAN+D3, unlike the real metal; the moments lower it by about 25 meV per atom) and fcc Ir (space group Fm-3m)."], "values": {"formation energy": -0.871}, "volume_above_measured_percent": -0.8, "vCPU_hours": 0.036, "longest_run": "Our DFT code, r²SCAN+D3 single point with band energies (6 atoms, 432 k-points, bands at 83 k-points): 6 s on 4 vCPUs (AMD EPYC)"}, {"method": "r²SCAN+D4", "program": "our DFT code", "notes": ["Its formation energy is from hcp Lu (space group P6_3/mmc, ferromagnetic in r²SCAN+D4, unlike the real metal; the moments lower it by about 25 meV per atom) and fcc Ir (space group Fm-3m)."], "values": {"formation energy": -0.866}, "volume_above_measured_percent": -0.4, "vCPU_hours": 0.033, "longest_run": "Our DFT code, r²SCAN+D4 single point with band energies (6 atoms, 432 k-points, bands at 83 k-points): 6 s on 4 vCPUs (AMD EPYC)"}, {"method": "r²SCAN+rVV10", "program": "our DFT code", "notes": ["Its formation energy is from hcp Lu (space group P6_3/mmc, ferromagnetic in r²SCAN+rVV10, unlike the real metal; the moments lower it by about 25 meV per atom) and fcc Ir (space group Fm-3m)."], "values": {"formation energy": -0.863, "cohesive energy": 7.46}, "volume_above_measured_percent": -0.6, "vCPU_hours": 0.04, "longest_run": "Our DFT code, r²SCAN+rVV10 single point with band energies (6 atoms, 432 k-points, bands at 83 k-points): 7 s on 4 vCPUs (AMD EPYC)"}, {"method": "SCAN", "program": "VASP 6.6.1", "notes": ["Its formation energy is from hcp Lu (space group P6_3/mmc, ferromagnetic in SCAN, unlike the real metal) and fcc Ir (space group Fm-3m)."], "values": {"formation energy": -0.952}, "volume_above_measured_percent": -2.1}, {"method": "r²SCAN+rVV10, corrected for spin–orbit coupling", "program": "our DFT code", "structure_from": "r²SCAN+rVV10", "spin_orbit_shift_from": {"formation energy": "r²SCAN+rVV10+SOC in our DFT code", "cohesive energy": "r²SCAN+rVV10+SOC in our DFT code"}, "notes": ["Its formation energy is from hcp Lu (space group P6_3/mmc, ferromagnetic in r²SCAN+rVV10, unlike the real metal; the moments lower it by about 25 meV per atom) and fcc Ir (space group Fm-3m)."], "values": {"formation energy": -0.882}, "vCPU_hours": 0.044, "longest_run": "Our DFT code, r²SCAN+rVV10+SOC single point with density of states (6 atoms, 6×6×6 k-mesh, 12×12×12 k-mesh for the density of states): 10 s on 16 vCPUs (Intel Xeon)"}, {"method": "r²SCAN, corrected for spin–orbit coupling", "program": "our DFT code", "structure_from": "r²SCAN", "spin_orbit_shift_from": {"formation energy": "r²SCAN+SOC in our DFT code", "cohesive energy": "r²SCAN+SOC in our DFT code"}, "notes": ["Its formation energy is from hcp Lu (space group P6_3/mmc, ferromagnetic in r²SCAN, unlike the real metal; the moments lower it by about 25 meV per atom) and fcc Ir (space group Fm-3m)."], "values": {"formation energy": -0.893}, "vCPU_hours": 0.04, "longest_run": "Our DFT code, r²SCAN+SOC single point with density of states (6 atoms, 6×6×6 k-mesh, 12×12×12 k-mesh for the density of states): 9 s on 16 vCPUs (AMD EPYC)"}], "hybrid functionals": [{"method": "B3LYP", "program": "our DFT code", "notes": ["Its formation energy is from hcp Lu (space group P6_3/mmc, ferromagnetic in the lowest state that our search found in B3LYP, unlike the real metal) and fcc Ir (space group Fm-3m)."], "values": {"formation energy": -0.97}, "volume_above_measured_percent": 4.2, "vCPU_hours": 1.1, "longest_run": "Our DFT code, B3LYP single point (6 atoms, 5×5×5 k-mesh, spin-polarised): 1.9 min on 16 vCPUs (AMD EPYC)"}, {"method": "HSE06", "program": "our DFT code", "notes": ["Its formation energy is from hcp Lu (space group P6_3/mmc, ferromagnetic in the lowest state that our search found in HSE06, unlike the real metal; the moments lower it by about 45 meV per atom) and fcc Ir (space group Fm-3m)."], "values": {"formation energy": -0.854}, "volume_above_measured_percent": 0.2, "vCPU_hours": 0.71, "longest_run": "Our DFT code, HSE06 single point (6 atoms, 5×5×5 k-mesh, spin-polarised): 54 s on 16 vCPUs (AMD EPYC)"}, {"method": "HSE06", "program": "VASP 6.6.1", "notes": ["Its formation energy is from hcp Lu (space group P6_3/mmc, ferromagnetic in the lowest state that our search found in HSE06, unlike the real metal; the moments lower it by about 45 meV per atom) and fcc Ir (space group Fm-3m)."], "values": {"formation energy": -0.866}, "volume_above_measured_percent": 0.5}, {"method": "HSE06+D3", "program": "our DFT code", "notes": ["Its formation energy is from hcp Lu (space group P6_3/mmc, ferromagnetic in the lowest state that our search found in HSE06+D3, unlike the real metal; the moments lower it by about 45 meV per atom) and fcc Ir (space group Fm-3m)."], "values": {"formation energy": -0.863}, "volume_above_measured_percent": -3.3, "vCPU_hours": 0.54, "longest_run": "Our DFT code, HSE06+D3 relaxation (6 atoms, 5×5×5 k-mesh, 5 steps): 42 s on 16 vCPUs (AMD EPYC)"}, {"method": "HSEsol", "program": "our DFT code", "notes": ["Its formation energy is from hcp Lu (space group P6_3/mmc, ferromagnetic in the lowest state that our search found in HSEsol, unlike the real metal) and fcc Ir (space group Fm-3m)."], "values": {"formation energy": -0.86}, "volume_above_measured_percent": -2.0, "vCPU_hours": 0.87, "longest_run": "Our DFT code, HSEsol single point (6 atoms, 5×5×5 k-mesh, spin-polarised): 1.8 min on 16 vCPUs (AMD EPYC)"}, {"method": "PBE0", "program": "our DFT code", "notes": ["Its formation energy is from hcp Lu (space group P6_3/mmc, ferromagnetic in the lowest state that our search found in PBE0, unlike the real metal) and fcc Ir (space group Fm-3m)."], "values": {"formation energy": -0.867}, "volume_above_measured_percent": 0.2, "vCPU_hours": 0.99, "longest_run": "Our DFT code, PBE0 single point (6 atoms, 5×5×5 k-mesh, spin-polarised): 83 s on 16 vCPUs (Intel Xeon)"}, {"method": "r²SCAN0", "program": "our DFT code", "notes": ["Its formation energy is from hcp Lu (space group P6_3/mmc, ferromagnetic in the lowest state that our search found in r²SCAN0, unlike the real metal) and fcc Ir (space group Fm-3m)."], "values": {"formation energy": -0.941}, "volume_above_measured_percent": -0.9, "vCPU_hours": 1.3, "longest_run": "Our DFT code, r²SCAN0 relaxation (6 atoms, 5×5×5 k-mesh, 5 steps): 98 s on 16 vCPUs (Intel Xeon)"}, {"method": "r²SCANh", "program": "our DFT code", "values": {"formation energy": -0.903}, "volume_above_measured_percent": -0.1, "vCPU_hours": 1.8, "longest_run": "Our DFT code, r²SCANh single point (6 atoms, 5×5×5 k-mesh, spin-polarised): 3.4 min on 16 vCPUs (AMD EPYC)", "notes_on_the_results": {"notes": ["Its formation energy is from hcp Lu (space group P6_3/mmc, ferromagnetic in the lowest state that our search found in r²SCANh, unlike the real metal) and fcc Ir (space group Fm-3m)."]}}, {"method": "HSE06, corrected for spin–orbit coupling", "program": "our DFT code", "structure_from": "HSE06", "spin_orbit_shift_from": {"formation energy": "r²SCAN+SOC in our DFT code"}, "notes": ["Its formation energy is from hcp Lu (space group P6_3/mmc, ferromagnetic in the lowest state that our search found in HSE06, unlike the real metal; the moments lower it by about 45 meV per atom) and fcc Ir (space group Fm-3m)."], "values": {"formation energy": -0.873}, "vCPU_hours": 0.04, "longest_run": "Our DFT code, r²SCAN+SOC single point with density of states (6 atoms, 6×6×6 k-mesh, 12×12×12 k-mesh for the density of states): 9 s on 16 vCPUs (AMD EPYC)"}], "the RPA": [{"method": "RPA", "program": "VASP 6.6.1", "structure_from": "r²SCAN", "uncertainty_of_the_calculation": {"formation energy": 0.14, "cohesive energy": 0.24}, "notes": ["The RPA's orbitals, r²SCAN's and not PBEsol's, were chosen here partly because they matched measured energies and volumes slightly better, in tests that may have included this crystal."], "values": {"formation energy": -0.75, "cohesive energy": 6.93}}]}, "without_a_value": [{"methods": ["revTPSS in VASP"], "why": "Our set-up doesn't run it."}, {"methods": ["r²SCAN-L in VASP"], "why": "Our set-up doesn't run it."}, {"methods": ["AFQMC on cohesion, on r²SCAN in our DFT code"], "why": "Our set-up doesn't run it: This set-up of AFQMC has no energy for a free atom of Lu."}, {"methods": ["diffusion Monte Carlo on cohesion, on r²SCAN in our DFT code"], "why": "Our set-up doesn't run it: This tool has no energy for a free atom of Lu."}]}